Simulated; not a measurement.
{"film": "amorphous Ga–Zn oxide (Ga:Zn = 2:1)", "defect": "one added H", "method": "Plane-wave PAW DFT in VASP 6.6.1, with the potentials In_d, Ga_d_GW, Zn, O and H, at 450 eV, in a periodic amorphous cell of about 72 metal atoms, made self-consistent at the one k-point (¼, ¼, ¼). Each run begins with a rough one in PBEsol, which in a charged cell gives a BRMIX warning, as it starts from neutral atoms. Every run is a single point at a structure that r²SCAN relaxed in our DFT code, in a cell that a learned potential had quenched. A defect's structure is a minimum from a search about one site. It needn't be the lowest there, nor its charge the stable one. The cell has one defect for about 100 O, and a uniform background cancels any charge. Its O are matched to the perfect film's by the least movement, which also names any vacant site, and a distance from the defect is from the nearest of that site and its H. The O K edge is the absorption of X-rays by one O's 1s electron, in the dipole approximation, as the mean of three polarisations. The cell is made self-consistent, without spin, with a whole 1s electron or half of one taken from that O and from the cell, in the meta-GGA r²SCAN or LAK. With that density held, the empty levels are found at four special k-points. A line's energy is its level, plus the cost in total energy of the whole hole in the same functional, plus one constant for each method, which puts crystalline ZnO's highest peak at 537.6 eV, the median of seven published spectra, which span 1.1 eV. Lines are Gaussians, 1 eV wide at half height, and there are no vibrations or excitations of a second electron. Everything is for 528 to 548 eV. The edge is where the cross-section first reaches 0.25 Mb, the mean energy is weighted by it, and a peak is a maximum that stands out by 3% of the highest. An initial-state shift is the depth of r²SCAN's 1s level with no hole, less the mean in the perfect cell. For that, the levels of the half of the atoms that lie furthest from the defect are aligned with the perfect cell's. The O is the hydroxyl's, or at a vacancy the one within 4 Å whose level the vacancy changes most, up or down. It's compared with the O at the same site of the perfect film. A film's spectrum would be the mean over all its O. The initial-state shifts aren't corrected for the charged defect's periodic images or background. In, Ga and Zn count as bonded to O within 2.65, 2.35 and 2.5 Å, and to H within 2.45, 2.2 and 2.25, and H to O within 1.3.", "film's_making": "The film is modelled by 8 cubic, periodic and stoichiometric cells of 168 atoms, with no surface and no hydrogen of their own. A learned potential cooled each from a melt, at 10 K/ps from 1,900 to 700 K, at no pressure. r²SCAN relaxed the cells to zero pressure, though a cube keeps a shear stress of about 1 GPa, and aged them: it put a vacancy (neutral, and +2) or a proton at each O, or a hydride beside each metal atom, relaxed, undid that and relaxed again, and kept any form that was over 0.04 eV lower with no O–O or metal–metal bond. A wider search can still find lower ones. A sputtered or ALD film isn't made so, and its structure may differ.", "known_errors": "At three sites in r²SCAN with a whole hole, a 3×3×3 mesh in place of the four k-points changed the cross-section by 1% on average, and moved the edge and peaks by at most 0.1 eV, though a faint peak can come or go. No larger cell was tried, and no second code has repeated a spectrum.", "lab_check": "Six measured peaks of crystalline β-Ga₂O₃, In₂O₃ and Mg(OH)₂ were compared with our nearest ones. On the scale that we had fixed beforehand, from the highest peaks of ZnO and MgO, r²SCAN's with a whole hole were 1.0 eV off on average, or 30% of the peaks' spacing, which misses our bar of 15%. That matched different peaks of MgO, so after seeing the spectra we set the scale here on ZnO alone. On it the miss is 0.5 eV (15%) with a whole hole in either functional, which is no fresh test. Half a hole does as well on the oxides, but gives no separate first peak in the hydroxide. The heights weren't checked, and we found no measured spectrum of a film like these or of a defect.", "series": "O K edges: added H atoms in amorphous Ga–Zn oxide (Ga:Zn = 2:1)", "cell": {"name": "cell 1, site 96", "atoms_with_no_defect": "Ga48 Zn24 O96", "side_Å": 12.83, "film's_density_g/cm³": 5.08}, "charge": "+1", "hydrogen_is": "a hydroxyl", "atoms_within_4_Å_of_the_defect_or_described_below,_by_their_numbers_in_this_cell,_xyz_in_Å": "H 168: 0.00 0.00 0.00; O 120: 0.65 -0.46 0.61; O 122: -1.08 0.81 -0.87; Ga 37: 2.22 -0.69 -0.31; O 98: -1.79 -0.81 1.38; Ga 40: -0.13 -0.68 2.36; Ga 26: -2.32 0.74 0.52; Ga 17: -0.27 2.44 -1.02; O 166: 1.57 -1.25 -1.89; Zn 62: -1.67 -2.25 0.12; Zn 50: -0.28 -1.34 -2.59; O 96: 0.49 3.11 0.55; O 103: 0.05 1.12 3.00; O 124: 3.20 0.91 -0.08; O 156: -1.09 -2.72 -1.59; O 154: 1.32 2.27 -2.08; O 76: -2.04 2.30 1.46; Ga 12: -0.36 2.72 2.15; O 145: 1.48 -1.59 3.01; O 84: 3.34 -1.85 0.52", "about_this_form": ["The film doesn't go back once this defect is undone, so its changes include a lasting rearrangement."], "O": "atom 120", "is": "a hydroxyl's O", "neighbours_(and_how_many_O_each_metal_has)": "Ga at 1.84 Å (4 O), Ga at 1.93 Å (5 O); H at 1.008 Å", "from_the_defect_Å": 1.01, "in_the_perfect_film": "Ga at 1.81 Å (4 O), Ga at 1.86 Å (5 O), Zn at 2.00 Å (4 O)", "moved_from_there_Å": 0.72, "initial-state_shift_in_r²SCAN_eV": 0.66, "of_which_the_change_from_the_perfect_film_eV": 0.99, "absorption_in_the_perfect_film": {"cross-section_in_Mb_at_every_0.5_eV_from_528_eV": {"r²SCAN, whole hole": "0.00 0.00 0.00 0.00 0.00 0.00 0.00 0.02 0.09 0.24 0.49 0.72 0.95 1.13 1.17 1.05 0.94 0.84 0.71 0.59 0.50 0.48 0.53 0.58 0.57 0.55 0.51 0.48 0.50 0.51 0.52 0.54 0.54 0.48 0.44 0.44 0.45 0.43 0.40 0.39 0.40", "r²SCAN, half a hole": "0.00 0.00 0.00 0.00 0.00 0.00 0.02 0.05 0.12 0.23 0.35 0.48 0.66 0.93 1.13 1.19 1.23 1.11 0.91 0.72 0.59 0.62 0.69 0.70 0.70 0.67 0.62 0.59 0.61 0.62 0.64 0.65 0.60 0.56 0.54 0.56 0.54 0.49 0.47 0.47 0.44", "LAK, whole hole": "0.00 0.00 0.00 0.00 0.00 0.00 0.01 0.04 0.12 0.32 0.58 0.81 1.00 1.08 1.07 0.97 0.89 0.78 0.66 0.53 0.45 0.45 0.50 0.53 0.53 0.53 0.50 0.48 0.49 0.51 0.53 0.54 0.52 0.46 0.43 0.42 0.42 0.41 0.38 0.38 0.38"}, "peaks_in_eV_(and_Mb)": {"r²SCAN, whole hole": "534.8 (1.18), 539.5 (0.58), 543.7 (0.55)", "r²SCAN, half a hole": "535.9 (1.23), 539.3 (0.70), 543.3 (0.65)", "LAK, whole hole": "534.7 (1.09), 540.3 (0.54), 543.4 (0.54)"}, "edge_eV": {"r²SCAN, whole hole": 532.51, "r²SCAN, half a hole": 532.58, "LAK, whole hole": 532.35}, "mean_energy_eV": {"r²SCAN, whole hole": 539.1, "r²SCAN, half a hole": 539.5, "LAK, whole hole": 539.01}}, "absorption_with_the_defect": {"cross-section_in_Mb_at_every_0.5_eV_from_528_eV": {"r²SCAN, whole hole": "0.00 0.00 0.00 0.00 0.00 0.00 0.00 0.00 0.00 0.00 0.01 0.06 0.20 0.43 0.63 0.75 0.83 0.82 0.78 0.95 1.17 1.27 1.23 1.09 1.08 1.02 0.87 0.80 0.67 0.58 0.59 0.61 0.60 0.57 0.51 0.44 0.41 0.39 0.37 0.38 0.38", "r²SCAN, half a hole": "0.00 0.00 0.00 0.00 0.00 0.00 0.00 0.00 0.00 0.01 0.03 0.09 0.19 0.32 0.44 0.56 0.63 0.64 0.72 0.83 0.88 0.93 0.93 0.82 0.84 1.04 1.32 1.43 1.21 1.02 0.95 0.93 0.87 0.76 0.65 0.59 0.56 0.51 0.52 0.50 0.46", "LAK, whole hole": "0.00 0.00 0.00 0.00 0.00 0.00 0.00 0.00 0.00 0.00 0.02 0.07 0.21 0.43 0.62 0.73 0.80 0.80 0.78 0.95 1.14 1.24 1.24 1.10 1.05 0.96 0.82 0.78 0.68 0.56 0.55 0.57 0.58 0.56 0.51 0.43 0.40 0.39 0.36 0.38 0.38"}, "peaks_in_eV_(and_Mb)": {"r²SCAN, whole hole": "536.2 (0.84), 538.6 (1.28)", "r²SCAN, half a hole": "538.7 (0.95), 541.4 (1.44)", "LAK, whole hole": "536.2 (0.81), 538.7 (1.27)"}, "edge_eV": {"r²SCAN, whole hole": 534.12, "r²SCAN, half a hole": 534.24, "LAK, whole hole": 534.1}, "mean_energy_eV": {"r²SCAN, whole hole": 540.18, "r²SCAN, half a hole": 541.03, "LAK, whole hole": 540.17}}, "change_from_the_perfect_film_eV": {"edge": {"r²SCAN, whole hole": 1.6, "r²SCAN, half a hole": 1.65, "LAK, whole hole": 1.75}, "mean energy": {"r²SCAN, whole hole": 1.08, "r²SCAN, half a hole": 1.53, "LAK, whole hole": 1.16}}, "run_times": ["r²SCAN ground state, with core levels and field gradients, in VASP, 2 runs (168 to 169 atoms): 545 to 550 s each on 16 vCPUs (AMD EPYC, Intel Xeon).", "r²SCAN single point with a core hole, and its absorption at that density, in VASP, 2 runs (168 to 169 atoms): 968 to 2,353 s each on 16 vCPUs (AMD EPYC).", "r²SCAN single point with half a core hole, and its absorption at that density, in VASP, 2 runs (168 to 169 atoms): 1,211 to 2,181 s each on 16 vCPUs (AMD EPYC).", "LAK single point with a core hole, and its absorption at that density, in VASP, 2 runs (168 to 169 atoms): 1,241 to 2,929 s each on 16 vCPUs (AMD EPYC).", "LAK ground state, with core levels and field gradients, in VASP, 2 runs (168 to 169 atoms): 512 to 611 s each on 16 vCPUs (AMD EPYC, Intel Xeon)."]}